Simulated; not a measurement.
{"formula": "LaAlSi", "space_group": "I-4m2", "property": "relaxed structure and formation energy", "method": {"name": "r²SCAN", "program": "dft", "known_error": "On alloys and other crystals with few anions or none in our tests, it missed measured formation enthalpies by 0.05 eV per atom and volumes by 1.5% on average. Its competing phases and elements may have used any of our builds. Put on one zero, their energies agreed within 0.13 meV per atom in nine of ten, but about one magnetic run in fifty ended in another state."}, "notes": ["A learned potential took the relaxation's first steps, and DFT finished it. No distortion of lower symmetry was looked for, except any that an order of spins or orbitals brings, so the crystal may be unstable against one.", "The hull is built from a list of measured and predicted phases of these elements, in the same method. Most of those were relaxed by a learned potential and then loosely by DFT, which in a few left the potential's cell as it was.", "The states at the Fermi level are averaged over about 0.1 eV.", "A label such as La1 counts that element's sites, in the structure's order.", "The formation energy is relative to double hcp La, fcc Al and diamond Si."], "structure": {"cell": {"a": 4.335, "c": 14.707}, "sites": [["La", "2a", 0, 0, 0], ["La", "2c", 0, 0.5, 0.25], ["Al", "4e", 0, 0, 0.4142], ["Si", "4f", 0, 0.5, 0.6696]], "relaxed_in": "r²SCAN", "before_relaxation": {"source": "a calculated one from the Alexandria database", "space_group": "I-4m2", "cell": {"a": 4.318, "c": 14.726}, "sites": [["La", "2a", 0, 0, 0], ["La", "2c", 0, 0.5, 0.25], ["Al", "4e", 0, 0, 0.4142], ["Si", "4f", 0, 0.5, 0.6695]]}}, "values": {"formation_energy_eV_per_atom": -0.71, "energy_above_hull_meV_per_atom": 34, "cohesive_energy_eV_per_atom": 4.77, "band_gap_eV": 0.0, "states_at_fermi_level_per_eV_per_atom": 0.17, "unenhanced_sommerfeld_coefficient_mJ_per_K2_per_mol_of_atoms": 0.41, "density_g_per_cm3": 4.66, "volume_Å3_per_atom": 23.03, "magnetic_order": "none", "dimensions_of_bonding": 3, "is_polar": false, "nearest_neighbours_Å": {"Si–Si": 2.37, "Al–Si": 2.49, "La–Al": 3.24, "La–Si": 3.29}, "neighbours": {"La1": "4 Si at 3.30 Å and 8 Al at 3.31 Å", "La2": "4 Al at 3.24 Å and 8 Si at 3.29 Å", "Al": "2 Si at 2.49 Å, 1 Al at 2.52 Å and 6 La (2 at 3.24 and 4 at 3.31 Å)", "Si": "1 Si at 2.37 Å, 2 Al at 2.49 Å and 6 La (4 at 3.29 and 2 at 3.30 Å)"}, "lowest_mixture_of_other_formulas": [{"formula": "La3Al4Si2", "space_group": "C2/m", "share_of_atoms": 0.6, "formation_energy_eV_per_atom": -0.667, "structure_is_from": "Alexandria"}, {"formula": "La2AlSi3", "space_group": "Imm2", "share_of_atoms": 0.4, "formation_energy_eV_per_atom": -0.723, "structure_is_from": "Alexandria"}], "energy_above_that_mixture_meV_per_atom": -21}, "notes_on_the_results": {"notes": ["The crystal lies 34 meV per atom above another structure of this formula, one from the Materials Project in space group I4_1md. That structure has a formation energy of −0.745 eV per atom and 23.0 Å³ per atom, and is listed with 6 atoms in its primitive cell. On its own mesh of k-points, that structure's gap is zero in r²SCAN.", "No lower state came from starting with parallel spins.", "It has no gap, as the valence and conduction bands overlap, by at least 0.32 eV."]}, "run_times": {"relaxation_and_ground_state": ["The learned potential PET-MAD, first guess at the structure, which DFT may not use (6 atoms): 15 s on 4 vCPUs (AMD EPYC).", "r²SCAN single point, 5 runs (6 atoms): from 6 s (243 k-points, light settings) to 13 s (800 k-points) on 4 vCPUs (Intel Xeon), summing to 49 s.", "r²SCAN relaxation, 2 runs (6 atoms): 11 s (147 k-points, 5 steps) and 12 s (288 k-points, 4 steps) on 4 vCPUs (Intel Xeon).", "r²SCAN single point with band energies, 3 runs (6 atoms, 400 k-points): from 15 s (bands at 28 k-points) to 25 s (bands at 172 k-points) on 4 vCPUs (Intel Xeon), summing to 55 s.", "r²SCAN single point with band energies (6 atoms, 400 k-points, bands at 547 k-points): 15 s on 16 vCPUs (Intel Xeon).", "Together these used 13 vCPU-minutes."]}}